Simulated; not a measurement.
{"series": "Permittivity and gap: perovskite BaTiO₃ with 1 M for Ti and 1 F for O in 8 formula units, in the lowest arrangement found, stress-free", "what_changes": "M", "about": "These values are gathered from the members' own records, and the series may have further members that aren't given here. A pair of members is compared in the methods that have both. The methods disagree on it if two put it in opposite orders, each by more than any stated margin, and it's otherwise too close to tell if one is within that margin. Signs are counted likewise. A percentage is null where the mean size is within the margin. Agreement between methods doesn't show that they're right.", "quantities": [{"quantity": "1000 over the mean static permittivity", "methods_and_checks": ["DFT in VASP at 0 K, in small ordered cells, from structures that the learned potential PET-MAD proposed. Each functional has its own relaxations. A ferroelectric cell's permittivity is that of one frozen domain. So a dopant or strain that makes it more polar can lower it here, and yet raise it at room temperature, by bringing the Curie point nearer. No such permittivity has a check against measurements. Of the checks against measurements that bear on such cells, r²SCAN+rVV10 passed 2 and missed 3, as the members' records say. It missed the check of changes with doping and alloying. A doped cell is one arrangement in one shape of cell, either of which can decide the sign of a change."], "members": [{"member": "Al", "note": "By formal charges, its ions' shifts give a polarisation in µC/cm² of 19 in r²SCAN+rVV10, 18.5 in PBEsol and 14.4 in the LDA. Its own record lists a doubt.", "r²SCAN+rVV10": 9.4, "PBEsol": 8.3, "LDA": 1.4}, {"member": "Ga", "note": "By formal charges, its ions' shifts give a polarisation in µC/cm² of 19.1 in r²SCAN+rVV10, 18.7 in PBEsol and 14.6 in the LDA. Its own record lists a doubt.", "r²SCAN+rVV10": 12.4, "PBEsol": 10.2, "LDA": 3.3}, {"member": "In", "note": "By formal charges, its ions' shifts give a polarisation in µC/cm² of 18.9 in r²SCAN+rVV10, 19 in PBEsol and 15.5 in the LDA. Its own record lists a doubt.", "r²SCAN+rVV10": 28.7, "PBEsol": 25.6, "LDA": 18.9}, {"member": "Sc", "note": "By formal charges, its ions' shifts give a polarisation in µC/cm² of 21.3 in r²SCAN+rVV10, 21.3 in PBEsol and 17.4 in the LDA. Its own record lists a doubt.", "r²SCAN+rVV10": 23.1, "PBEsol": 20.4, "LDA": 13.7}, {"member": "Y", "note": "By formal charges, its ions' shifts give a polarisation in µC/cm² of 22 in r²SCAN+rVV10, 22.4 in PBEsol and 19.6 in the LDA. Its own record lists a doubt.", "r²SCAN+rVV10": 32.6, "PBEsol": 29.0, "LDA": 24.3}], "agreement": {"margin": 0.4, "all methods": {"on_each_member's_sign": {"agree": 5, "disagree": 0}, "on_each_pair's_order": {"agree": 10, "disagree": 0}}, "PBEsol against r²SCAN+rVV10": {"on_each_member's_sign": {"agree": 5, "disagree": 0}, "on_each_pair's_order": {"agree": 10, "disagree": 0}, "mean_difference": -2.54, "mean_absolute_difference_as_percent_of_the_mean_size": 12.0, "mean_absolute_difference_in_changes_between_members_as_percent_of_their_mean_size": 9.4}, "LDA against r²SCAN+rVV10": {"on_each_member's_sign": {"agree": 5, "disagree": 0}, "on_each_pair's_order": {"agree": 10, "disagree": 0}, "mean_difference": -8.92, "mean_absolute_difference_as_percent_of_the_mean_size": 42.0, "mean_absolute_difference_in_changes_between_members_as_percent_of_their_mean_size": 7.5}}}, {"quantity": "the permittivity between fields of ±1 MV/cm along the most polarisable axis", "methods_and_checks": ["DFT in VASP at 0 K, in small ordered cells, from structures that the learned potential PET-MAD proposed. Each functional has its own relaxations. Of the checks against measurements that bear on such cells, r²SCAN+rVV10 passed none and missed 1, as the members' records say. A doped cell is one arrangement in one shape of cell, either of which can decide the sign of a change."], "members": [{"member": "Al", "note": "The field switches it in every functional. Its own record lists a doubt.", "r²SCAN+rVV10": 171.0, "PBEsol": 169.0, "LDA": 147.0}, {"member": "Ga", "note": "The field switches it in every functional. Its own record lists a doubt.", "r²SCAN+rVV10": 181.0, "PBEsol": 179.0, "LDA": 157.0}, {"member": "In", "note": "The field switches it in the LDA. Its own record lists a doubt.", "r²SCAN+rVV10": 44.8, "PBEsol": 56.5, "LDA": 200.0}, {"member": "Sc", "note": "The field switches it in every functional. Its own record lists a doubt.", "r²SCAN+rVV10": 217.0, "PBEsol": 218.0, "LDA": 197.0}, {"member": "Y", "note": "Its own record lists a doubt.", "r²SCAN+rVV10": 37.1, "PBEsol": 44.1, "LDA": 93.8}], "agreement": {"margin": 5.9, "all methods": {"on_each_member's_sign": {"agree": 5, "disagree": 0}, "on_each_pair's_order": {"agree": 7, "disagree": 2, "too_close_to_tell": 1}}, "PBEsol against r²SCAN+rVV10": {"on_each_member's_sign": {"agree": 5, "disagree": 0}, "on_each_pair's_order": {"agree": 10, "disagree": 0}, "mean_difference": 3.14, "mean_absolute_difference_as_percent_of_the_mean_size": 3.6, "mean_absolute_difference_in_changes_between_members_as_percent_of_their_mean_size": 7.3}, "LDA against r²SCAN+rVV10": {"on_each_member's_sign": {"agree": 5, "disagree": 0}, "on_each_pair's_order": {"agree": 7, "disagree": 2, "too_close_to_tell": 1}, "mean_difference": 28.8, "mean_absolute_difference_as_percent_of_the_mean_size": 43.0, "mean_absolute_difference_in_changes_between_members_as_percent_of_their_mean_size": 88.5}}}, {"quantity": "the gap, in eV", "methods_and_checks": ["DFT in VASP at 0 K, in small ordered cells, from structures that the learned potential PET-MAD proposed. Each functional has its own relaxations, but for the hybrids and any G₀W₀, which are on the r²SCAN+rVV10 structures. Of the checks against measurements that bear on such cells, HSE06 passed 1 and missed none, as the members' records say. A doped cell is one arrangement in one shape of cell, either of which can decide the sign of a change."], "members": [{"member": "Al", "note": "Its own record lists a doubt.", "r²SCAN+rVV10": 2.23, "PBEsol": 1.86, "LDA": 1.7, "HSE06": 3.36, "dielectric-dependent hybrid": 3.43}, {"member": "Ga", "note": "Its own record lists a doubt.", "r²SCAN+rVV10": 2.39, "PBEsol": 2.0, "LDA": 1.81, "HSE06": 3.53, "dielectric-dependent hybrid": 3.59}, {"member": "In", "note": "Its own record lists a doubt.", "r²SCAN+rVV10": 2.67, "PBEsol": 2.29, "LDA": 2.13, "HSE06": 3.85, "dielectric-dependent hybrid": 3.98}, {"member": "Sc", "note": "Its own record lists a doubt.", "r²SCAN+rVV10": 2.58, "PBEsol": 2.17, "LDA": 2.0, "HSE06": 3.71, "dielectric-dependent hybrid": 3.81}, {"member": "Y", "note": "Its own record lists a doubt.", "r²SCAN+rVV10": 2.75, "PBEsol": 2.36, "LDA": 2.21, "HSE06": 3.93, "dielectric-dependent hybrid": 4.12}], "agreement": {"margin": 0.02, "all methods": {"on_each_member's_sign": {"agree": 5, "disagree": 0}, "on_each_pair's_order": {"agree": 10, "disagree": 0}}, "PBEsol against r²SCAN+rVV10": {"on_each_member's_sign": {"agree": 5, "disagree": 0}, "on_each_pair's_order": {"agree": 10, "disagree": 0}, "mean_difference": -0.388, "mean_absolute_difference_as_percent_of_the_mean_size": 15.4, "mean_absolute_difference_in_changes_between_members_as_percent_of_their_mean_size": 6.8}, "LDA against r²SCAN+rVV10": {"on_each_member's_sign": {"agree": 5, "disagree": 0}, "on_each_pair's_order": {"agree": 10, "disagree": 0}, "mean_difference": -0.554, "mean_absolute_difference_as_percent_of_the_mean_size": 21.9, "mean_absolute_difference_in_changes_between_members_as_percent_of_their_mean_size": 10.6}, "HSE06 against r²SCAN+rVV10": {"on_each_member's_sign": {"agree": 5, "disagree": 0}, "on_each_pair's_order": {"agree": 10, "disagree": 0}, "mean_difference": 1.15, "mean_absolute_difference_as_percent_of_the_mean_size": 45.6, "mean_absolute_difference_in_changes_between_members_as_percent_of_their_mean_size": 11.4}, "dielectric-dependent hybrid against r²SCAN+rVV10": {"on_each_member's_sign": {"agree": 5, "disagree": 0}, "on_each_pair's_order": {"agree": 10, "disagree": 0}, "mean_difference": 1.26, "mean_absolute_difference_as_percent_of_the_mean_size": 50.0, "mean_absolute_difference_in_changes_between_members_as_percent_of_their_mean_size": 34.1}}}]}